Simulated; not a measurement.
{"fragment": "MoO2Cl2", "formula": "MoO2Cl2", "covered_by": "O*, 9 in the cell, or 7.3 a nm²", "face": "tetragonal MoSi₂(112)", "about": "Part of a network of reactions for the thermal atomic layer deposition of MoSi2 on itself. The slab was cut from the crystal at rev-vdW-DF2's lattice (a = 3.215, c = 7.867 Å), and is 8.3 Å thick, with its lowest 57% of atoms held and Si outermost. In rev-vdW-DF2 it had the lowest surface energy of 19 endings of 9 low-index faces that aren't polar, each in its smallest cell, at chemical potentials midway between those of the film's equilibria with its two neighbouring solids. In rev-vdW-DF2's tests of this slab with Cl, CO and an adatom, a finer k-mesh than the energies' moved an energy of adsorption by up to 0.02 eV (1.8%), a wider cell (where the site was the same) by 0.03 eV (2.3%), and more held layers by 0.09 eV (7.4%), where the percentages are of those energies' mean size. Its outer atoms shift off their symmetric places, in patterns that lie within 0.02 eV a cell of one another. The film is taken to be this form of the crystal, though it may grow in another, or be amorphous.", "method": "Plane-wave PAW DFT in our DFT code. rev-vdW-DF2 made the structures and vibrations, from starts that learned potentials proposed, and r²SCAN+rVV10, optB88-vdW and RPBE are single points on those structures. optB88-vdW is close kin to rev-vdW-DF2, so their agreement shows little. RPBE has no dispersion, so it binds large fragments too weakly, to the slab and to each other. A star marks what is adsorbed. Energies are electronic, with no zero-point energy unless they say so. PET-MAD ran with D3 dispersion. The slab is Mo24Si60, with its lowest 48 atoms held, in a cell of 1.24 nm² by 25 Å, with a dipole correction. Its k-mesh is 2×2 shifted for structures and 3×3 for energies, which are extrapolated from a Gaussian smearing of 0.2 eV. Each energy had a search for lower electronic states. rev-vdW-DF2's also tested for a magnet, and the other methods have spin only where it found one. In a bond or a structure the slab's atoms are marked (s) and the layer's (l), and z is from the slab's highest atom under the layer alone. Atoms count as bonded within 1.22 times the sum of their covalent radii plus 0.1 Å, and hollows of different stacking aren't told apart. Wavenumbers are with the slab held still, so by the reduced mass the stretch of a bond to one of its atoms is too low, by up to about half where that atom is much the lighter. The layer is held still too, so the stretch of a heavy atom's bond to one of its light atoms can be several times too low. The layer's copies are spectators, and whatever the equation names is added to them. Every structure has that same count, which stay whole on the slab but are arranged anew, and its energy is taken against the layer alone, as its own search arranged it, which needn't be the lowest way. What is added can squeeze the spectators into the rest of a small cell, which can cost more than on a wide face at this coverage. Only a metal atom that is added, bare or in a complex, may bond to spectators, and not if one of its ligands is their like. Any other bond to one counts as another species, and so as another step. Whether such a layer would form, or last at a process's temperature, isn't tested here.", "the_layer_alone_in_rev-vdW-DF2": {"copies_by_their_bonds": {"O to 1 Mo and 2 Si": 5, "O to 2 Si": 4}, "it_rebuilds_the_face": "It moves atoms of the slab by up to about 1.4 Å."}, "known_errors": ["Against 9 binding energies of H, O and small molecules on Ru, Rh and Ir, derived from measurements, the mean absolute error was 0.33 eV (29% of the mean size) in rev-vdW-DF2, 0.49 (43%) in r²SCAN+rVV10, 0.33 (29%) in optB88-vdW and 0.29 (25%) in RPBE. In rev-vdW-DF2, all of them were too strong. RPBE's error is mostly that of NH₃ and two alkanes, which it binds too weakly or not at all. In rev-vdW-DF2, 7 differences between them of over 0.2 eV (0.61 on average) were 25% off, and 100% had the right sign. So rev-vdW-DF2 missed our pass mark (0.2 eV and 25%, with differences under 50% off and 85% right in sign). Trends between faces are barely tested. No measured case had a halogen, a precursor or a large ligand, or was on Mo or a compound.", "In all 26 whole reactions that were checked against tabulated enthalpies (of metal halides, carbonyls and RuO₄), all four methods put the way from the gaseous precursor to the film too far uphill, by a mean 1.6 to 1.9 eV a molecule (47% to 57% of the mean size). Their spread doesn't show this error, and how it's shared among the steps is unknown.", "That check is of clean faces. Among spectators only two values were checked, water's binding among O on Ru and CO's barrier to burning among O on Rh (with 0.44 of a layer, against the measured 0.5), and the mean absolute error was 0.18 eV (20% of the mean size) in rev-vdW-DF2, 0.33 (37%) in r²SCAN+rVV10, 0.18 (21%) in optB88-vdW and 0.27 (30%) in RPBE. These are too few for a pass.", "A lower arrangement may exist. A fragment that is no step's reactant has seldom had such a start.", "Of 161 random states and tops on covered faces, a search twice as long from another seed found one lower by over 0.1 eV for 29 (18%), by 1.12 eV at most, and only a higher one for 25. It found one for 1 of the 2 that had none.", "In 14 random cases with no spin in the narrower cells, VASP's r²SCAN+rVV10 gave the saddles' heights over their two ends within 0.008 eV of this program's on average (1.0% of their mean size), and 0.04 eV at worst."], "search": "The learned potential PET-MAD relaxed 56 starts, and then 48 changes to the lowest. The starts brought the free molecule down onto the layer or into a hole in it, or took its poses from the clean face, so a lower form may lie behind a barrier. Some were set aside, as it bonded to a spectator (12 starts); it broke up (7 starts). Another learned potential relaxed the lowest again. DFT relaxed 3 of the proposed structures.", "reaction": "MoO2Cl2(g) → MoO2Cl2*", "its_energy_eV": {"covered": {"r²SCAN+rVV10": -4.03, "optB88-vdW": -3.48, "RPBE": -1.48, "signs": "agree"}}, "entrance": "PET-MAD pressed the molecule through the layer onto the slab and lifted it off in several ways, and DFT relaxed only the highest point of the lowest one or two, with the height of its centre held and springs that keep its bonds from stretching far, which can raise it. A point whose layer then moved by over 0.8 Å is passed over, so the easiest way in may be lower. It lay 3.2 Å from the slab, and at -0.41 eV against the free molecule in rev-vdW-DF2. So no clear barrier over the gas was seen, but the potential may hide one further in. The layer moved by up to 0.3 Å in that relaxation, so a point further in may lie higher.", "in_rev-vdW-DF2": {"bonded": "Mo to 2 Mo and 3 Si; Cl to 1 Si (×2); O to 1 Mo and 1 Si; O to 1 Si", "bonds_to_the_slab_Å": {"Mo1–Si(s)": [2.29, 2.85, 3.12], "Mo1–Mo(s)": [3.09, 3.33], "Cl2–Si(s)": [2.25], "Cl3–Si(s)": [2.28], "O4–Si(s)": [1.67], "O4–Mo(s)": [2.29], "O5–Si(s)": [1.62]}, "own_bonds_Å": {"Mo1–Cl2": 2.62, "Mo1–Cl3": 2.5, "Mo1–O4": 2.12, "Mo1–O5": 2.02}, "bader_charge_e": -2.91, "bader_charges_e": {"Mo1": 1.12, "Cl2": -0.66, "Cl3": -0.61, "O4": -1.39, "O5": -1.37}, "work_function_eV": {"the_layer_alone": 5.02, "with_it": 5.22}, "moment_of_the_cell_μB": 1.08, "to_the_nearest_spectators_Å": ["O4–O(l) 2.63", "O5–O(l) 2.68", "Cl3–O(l) 2.79"], "structure_Å": "Mo1 0.00 0.00 0.54; Cl2 0.03 2.43 1.52; Cl3 2.19 0.11 1.73; O4 -0.05 -2.05 -0.01; O5 -1.87 -0.03 1.29; Mo(s) -1.72 1.59 -1.83; Mo(s) 1.30 -1.57 -1.80; Si(s) 0.73 1.04 -1.38; Si(s) 2.98 0.02 -0.41; Si(s) -2.72 0.79 0.17; Si(s) -0.37 3.48 -0.43; Si(s) -1.24 -3.20 -0.25; O(l) -2.46 -2.74 0.79; O(l) -4.31 0.86 0.60; O(l) 2.83 -1.73 -0.25"}, "notes": ["So that value says nothing of the layer's effect, and isn't given."], "doubts": ["Some of these results are doubtful; see the notes after them."], "notes_on_the_results": {"doubts": ["MoO2Cl2*, with the layer, moves an atom of the slab by about 1.9 Å, so it doesn't simply lie on the face as that was cut.", "In rev-vdW-DF2 1 of 3 starts of MoO2Cl2* didn't stay as they were. The lowest of those became MoO2Cl* + Cl*, 0.33 eV below the given state, which may be short-lived.", "On PET-MAD 7 of 56 starts of MoO2Cl2* broke up, so it may split where it reaches the slab, as most of those starts put it in a ready hole in the layer. Its state is only the lowest that stayed whole."]}, "run_times": ["a search for a fragment's layers with the learned potential PET-MAD (105 atoms): 2,355 s on 16 vCPUs (AMD EPYC).", "anneals by molecular dynamics, and relaxations with a learned potential, and not DFT (93 atoms): 99 s on one shared H100.", "relaxations with a learned potential, and not DFT, 2 runs (93 to 98 atoms): 1 s each on one shared H100.", "rev-vdW-DF2 relaxation of a slab in our DFT code, 8 runs (93 to 98 atoms): 51 to 881 s each on 16 vCPUs (AMD EPYC, Intel Xeon).", "rev-vdW-DF2 single point on a slab in our DFT code, with a search for lower electronic states, 6 runs (93 to 98 atoms): 22 to 272 s each on 16 vCPUs (AMD EPYC, Intel Xeon).", "a search for a fragment's poses with the learned potential PET-MAD (89 atoms): 1,492 s on 16 vCPUs (AMD EPYC).", "a search for a fragment's poses among spectators with the learned potential PET-MAD (98 atoms): 748 s on 16 vCPUs (AMD EPYC).", "r²SCAN+rVV10 single point on a slab in our DFT code, with a search for lower electronic states, 4 runs (93 to 98 atoms): 140 to 1,030 s each on 16 vCPUs (AMD EPYC, Intel Xeon).", "optB88-vdW single point on a slab in our DFT code, with a search for lower electronic states, 4 runs (93 to 98 atoms): 36 to 269 s each on 16 vCPUs (AMD EPYC).", "RPBE single point on a slab in our DFT code, with a search for lower electronic states, 4 runs (93 to 98 atoms): 26 to 387 s each on 16 vCPUs (AMD EPYC, Intel Xeon).", "rev-vdW-DF2 force constants of an adsorbate by finite differences in our DFT code (98 atoms): 476 s on 16 vCPUs (AMD EPYC).", "rev-vdW-DF2 relaxation with a molecule's height held in our DFT code, with the learned potential PET-MAD choosing the steps, 2 runs (98 atoms): 132 to 150 s each on 16 vCPUs (AMD EPYC)."]}